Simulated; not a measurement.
{"formula": "FeRh14Cu", "space_group": "Amm2", "property": "Bader charges", "method": {"name": "r²SCAN, with Bader's analysis of the density", "program": "our DFT code", "known_error": "In our tests on over 100 crystals, our DFT code's and VASP's mean charges of an element differed by 0.01 e in the median, and by about 0.3 e at most, in perchlorates, where our DFT code's match a calculation with all the electrons."}, "notes": ["Sites are numbered by element in the order of the structure's list, and are given only where an element's atoms differ by 0.05 e or more.", "A Bader charge is not an oxidation state: in a salt it's usually smaller, and in an alloy it also counts how the atoms share the space.", "Our own script averages the atoms' charges, and gives any maximum of the density on a bond between two like atoms of a non-metal or metalloid to those atoms.", "Electrons between the atoms, as in an electride, count as an atom's unless the density has a maximum there.", "The remaining notes are on the crystal's structure and ground state.", "r²SCAN puts the magnetic metals Cr, Fe and Co too low in energy beside many of their compounds, so one that has been made can seem unstable, most of all where that element is among its competing phases.", "r²SCAN can give a metal moments that are too large, or that the real one lacks, and can choose the wrong order."], "structure": {"cell": {"a": 8.726, "b": 5.374, "c": 9.262}, "sites": [["Fe", "2a", 0, 0, 0], ["Rh", "2b", 0.5, 0, 0.1637], ["Rh", "2b", 0.5, 0, 0.6638], ["Rh", "4c", 0.246, 0, 0.8321], ["Rh", "4c", 0.2479, 0, 0.3314], ["Rh", "4d", 0, 0.2494, 0.7483], ["Rh", "4e", 0.5, 0.2494, 0.9145], ["Rh", "8f", 0.2469, 0.2488, 0.0811], ["Cu", "2a", 0, 0, 0.498]], "relaxed_in": "r²SCAN", "starting_structure": "a calculated one from the Alexandria database"}, "values": {"mean_charges_e": {"Fe": 0.76, "Rh": -0.07, "Cu": 0.19}, "charges_of_unlike_sites_e": {"Rh1": 0.02, "Rh2": 0.0, "Rh3": -0.07, "Rh4": -0.03, "Rh5": -0.17, "Rh6": -0.03, "Rh7": -0.09}, "mean_basin_volumes_Å3": {"Fe": 10.1, "Rh": 14.0, "Cu": 10.8}}, "ground_state": {"method": "r²SCAN", "program": "our DFT code", "energy_above_hull_meV_per_atom": 45, "magnetic_order": "antiferromagnetic"}, "run_times": {"this_property": ["Our DFT code, r²SCAN single point with Bader charges (32 atoms, 400 k-points, spin-polarised): 25 min on 16 vCPUs (Intel Xeon)."]}}